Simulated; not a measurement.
{"formula": "K3ThF7", "space_group": "Cm", "property": "band gap", "method": {"name": "HSE06, without phonons or spin–orbit coupling, but for the values that name the coupling", "program": "dft"}, "notes": ["The change that spin–orbit coupling makes to the gap is from HSE06 made self-consistent with it.", "Coordinates of k are in the reciprocal axes of the conventional cell."], "structure": {"cell": {"a": 8.757, "b": 8.362, "c": 7.212, "beta": 125}, "sites": [["K", "2a", 0, 0, 0], ["K", "4b", 0.0047, 0.2675, 0.5262], ["Th", "2a", 0.4568, 0, 0.99], ["F", "2a", 0.1354, 0, 0.7564], ["F", "2a", 0.3634, 0, 0.2298], ["F", "2a", 0.6478, 0, 0.8678], ["F", "4b", 0.1366, 0.3048, 0.2452], ["F", "4b", 0.3696, 0.2258, 0.7727]], "relaxed_in": "r²SCAN", "starting_structure": "a calculated one from the Alexandria database"}, "values": {"band_gap_eV": 8.17, "gap_type": "indirect", "valence_top_at": "zone-boundary point k = (1, 0, −0.5)", "conduction_bottom_at": "Γ", "least_direct_gap_eV": 8.22, "least_direct_gap_at": "Γ", "band_gap_with_spin_orbit_eV": 7.88, "least_direct_gap_with_spin_orbit_eV": 7.96}, "ground_state": {"method": "r²SCAN", "program": "dft", "energy_above_hull_meV_per_atom": 31, "band_gap_eV": 6.87, "band_gap_with_spin_orbit_eV": 6.62, "magnetic_order": "none"}, "notes_on_the_results": {"on_the_method": {"known_error": "In our tests on 19 halides to which it gave over 6 eV, HSE06 was 2 eV narrower than the measured gap on average."}}, "run_times": {"this_property": ["HSE06 single point with band energies, 2 runs (11 atoms): 6 s (16 k-points, bands at 1 k-point) and 18 s (3×3×3 k-mesh, bands at 6 k-points) on 16 vCPUs (Intel Xeon).", "HSE06+SOC single point with band energies (11 atoms, 16 k-points, bands at 1 k-point): 37 s on 16 vCPUs (Intel Xeon).", "Together these used 16 vCPU-minutes."]}}